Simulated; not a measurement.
{"material": "amorphous Hf₅₈Lu₃₄Al₈ oxide", "family": "amorphous high-κ oxides", "design": {"base": "Hf", "second": "Al", "second_percent": 8, "third": "Lu", "third_percent": 34, "fourth": null, "fourth_percent": 0, "nitrogen": 0}, "nominal_atomic_percent": {"Al": 2.87, "Hf": 20.79, "Lu": 12.19, "O": 64.16}, "method": "One cell of this glass, which learned potentials quenched from the melt and DFT then relaxed. One cell's values scatter about the glass's. Springs kept the hot anions from pairing. So fast a quench leaves more disorder than a real glass has, and the composition may really crystallise or unmix. VASP then calculated the cells in r²SCAN+rVV10 at one k-point, without spin. A cell counts as relaxed if no force is over 0.15 eV/Å. A learned potential proposes how the ions follow a strain or a field, and directions in which it slides are pinned. That can leave one cell's modulus a fifth too high. The moduli are Voigt's averages, an upper bound. Neighbours are counted within 1.32 times the cation's usual distance to its three nearest anions, and their means are over the cations. The mean bond length averages each kind of bond's median. The formation energy is from the elements' crystals and molecules, whose runs had their own cutoff and k-meshes, with no correction. The electrons' responses are plain r²SCAN's. The spectrum is of independent electrons on a finer mesh, with the empty bands raised by HSE06's shift. Tauc's line is fitted where α is 30,000 to 200,000 per cm, and no gap is given where it ends well below the cells' lowest transitions. The index is at 633 nm, from ε∞ in a finite field, with that spectrum's dispersion.", "check_against_measurements": {"summary": "Against measurements on dense films and bulk glasses of oxides and oxynitrides, this method's mean error, and its root-mean-square error in a change, were: density 1% low and 5% (45 cases); Young's modulus 18% low and 21% (29 cases); index 1% high and 3% (34 cases); dielectric constant κ 3% low and 37% (76 cases); Tauc gap 13% low and 23% (31 cases, and 1 with no value). Over amorphous materials of all sorts, they were 1% high and 2% for 50 bond lengths, and 1% high and 13% for 53 coordination numbers. No formation energy or thermal conductivity was compared.", "properties": {"density": {"bar": "met", "least_change_taken_as_resolved": "12%"}, "Young's modulus": {"bar": "missed, with an error in a change of 21% (23% among films), against a bar of 11% and 64% for predicting no change", "least_change_taken_as_resolved": "26%"}, "refractive index": {"bar": "missed, with an error in a change of 4.1% among films, against a bar of 3.5% and 19% for predicting no change", "least_change_taken_as_resolved": "7%"}, "dielectric constant κ": {"bar": "missed, with an error in a change of 37% (45% among films), against a bar of 15% and 90% for predicting no change", "least_change_taken_as_resolved": "57%"}, "Tauc gap": {"bar": "missed, with an error in a change of 23%, against a bar of 9% and 39% for predicting no change", "least_change_taken_as_resolved": "26%"}, "mean bond length": {"bar": "missed, with an error in a change of 2.7% among films, against a bar of 2% and 22% for predicting no change", "least_change_taken_as_resolved": "4%"}, "mean coordination number": {"bar": "missed, with an error in a change of 13% (15% among films), against a bar of 10% and 69% for predicting no change", "least_change_taken_as_resolved": "17%"}}}, "atoms_in_the_cell": {"Al": 3, "Hf": 21, "Lu": 11, "O": 63}, "density_g_per_cm3": 9.004, "youngs_modulus_gpa": 140.105, "mean_coordination": 6.029, "mean_bond_length_angstrom": 2.128, "formation_energy_ev_per_atom": -3.669, "static_dielectric_constant": 17.334, "refractive_index": 2.03, "tauc_gap_ev": 5.448, "bulk_modulus_gpa": 126.5, "shear_modulus_gpa": 53.255, "electronic_dielectric_constant": 4.008, "hse06_gap_between_levels_at_gamma_ev": 5.35, "failures": [], "structure_from_the_learned_potential": {"cubic_cell_side_angstrom": 10.801, "positions_angstrom": {"Al": [[9.603, 6.317, 9.938], [2.599, 10.445, 8.012], [7.161, 7.598, 8.6]], "Hf": [[3.557, 5.116, 0.522], [10.08, 5.042, 7.425], [3.529, 1.793, 2.826], [8.077, 10.359, 10.373], [7.613, 7.012, 5.082], [6.884, 5.481, 10.544], [6.157, 2.584, 9.313], [9.182, 2.894, 10.558], [9.049, 4.422, 3.928], [2.859, 10.216, 5.004], [5.948, 10.335, 3.976], [8.44, 1.646, 2.771], [9.213, 9.439, 7.435], [4.29, 7.308, 4.749], [5.531, 4.348, 3.115], [0.56, 1.414, 6.795], [4.237, 2.25, 6.139], [0.446, 8.761, 9.889], [2.176, 2.233, 10.139], [4.621, 5.667, 7.523], [5.782, 7.929, 1.593]], "Lu": [[0.657, 0.19, 1.608], [1.256, 7.583, 6.672], [9.274, 8.053, 1.647], [5.646, 10.039, 7.304], [4.553, 0.219, 0.209], [2.129, 4.357, 4.808], [3.958, 8.131, 9.522], [8.02, 1.716, 6.667], [0.706, 4.227, 1.762], [2.076, 8.094, 2.255], [9.806, 9.779, 4.263]], "O": [[5.77, 6.224, 5.873], [5.159, 0.415, 2.262], [8.508, 8.566, 9.336], [8.059, 6.045, 8.855], [3.325, 6.885, 6.601], [3.694, 4.088, 6.797], [1.498, 10.312, 6.458], [5.929, 2.309, 7.29], [2.043, 8.735, 8.474], [7.211, 3.522, 0.095], [10.742, 7.175, 0.24], [7.684, 8.089, 6.846], [4.122, 8.08, 2.816], [7.372, 9.146, 1.081], [5.466, 7.921, 8.023], [4.293, 0.83, 4.507], [8.769, 2.672, 4.73], [7.284, 5.451, 3.662], [0.193, 9.013, 2.675], [8.244, 2.328, 8.862], [4.093, 10.21, 9.01], [6.182, 7.357, 10.279], [2.02, 2.246, 5.729], [2.258, 0.059, 3.211], [4.314, 3.512, 1.655], [3.812, 5.557, 3.922], [10.537, 10.218, 8.657], [6.3, 8.171, 3.818], [0.902, 5.421, 6.428], [3.768, 0.4, 6.845], [6.805, 2.863, 2.998], [9.949, 9.806, 0.389], [2.002, 4.084, 10.689], [4.355, 3.176, 4.321], [8.868, 7.81, 3.752], [2.3, 8.255, 4.64], [6.393, 0.711, 10.196], [5.781, 4.608, 8.971], [4.185, 2.233, 9.772], [10.255, 3.027, 7.174], [8.877, 5.445, 5.831], [8.495, 6.206, 0.661], [7.874, 10.631, 3.443], [4.68, 9.28, 5.417], [1.723, 1.186, 8.471], [2.691, 1.17, 0.924], [4.497, 8.942, 0.563], [1.825, 9.289, 0.402], [8.586, 1.188, 0.783], [6.647, 0.301, 5.68], [0.272, 2.112, 0.195], [10.263, 0.866, 3.186], [10.023, 4.575, 9.649], [10.574, 6.965, 8.418], [9.659, 0.351, 6.204], [10.261, 8.532, 5.987], [9.415, 3.541, 1.989], [7.64, 10.616, 8.107], [0.181, 4.964, 3.721], [3.666, 6.019, 9.505], [1.939, 3.064, 2.962], [5.492, 5.814, 1.396], [2.236, 6.043, 1.587]]}}, "structure_relaxed_by_dft": {"cubic_cell_side_angstrom": 10.764, "positions_angstrom": {"Al": [[9.558, 6.266, 9.849], [2.63, 10.476, 7.962], [7.023, 7.607, 8.628]], "Hf": [[3.712, 4.966, 0.242], [9.978, 4.902, 7.327], [3.436, 1.848, 2.819], [8.408, 10.71, 9.853], [7.617, 6.883, 5.088], [6.871, 5.495, 10.605], [6.224, 2.525, 9.351], [9.336, 2.904, 10.636], [8.938, 4.286, 3.722], [2.769, 9.986, 4.777], [5.746, 10.254, 4.046], [8.206, 1.405, 2.79], [9.209, 9.217, 7.309], [4.347, 7.299, 4.951], [5.528, 4.363, 3.042], [0.587, 1.396, 6.682], [4.638, 2.154, 6.044], [0.391, 8.732, 9.811], [2.252, 2.112, 10.101], [4.591, 5.469, 7.572], [5.667, 7.857, 1.819]], "Lu": [[0.608, 0.16, 1.501], [1.299, 7.45, 6.679], [9.18, 8.029, 1.611], [5.601, 10.146, 7.511], [4.686, 0.118, 0.318], [2.181, 4.325, 4.884], [3.851, 8.066, 9.562], [8.117, 1.7, 6.572], [0.856, 4.625, 1.794], [2.275, 8.186, 2.121], [9.817, 9.661, 4.196]], "O": [[5.797, 6.119, 6.029], [5.34, 0.607, 2.354], [8.242, 8.698, 9.298], [7.91, 6.028, 8.859], [3.33, 6.686, 6.628], [3.769, 3.922, 6.727], [1.669, 10.331, 6.383], [6.231, 2.709, 7.36], [1.954, 8.752, 8.385], [7.344, 3.536, 10.71], [10.748, 7.091, 0.165], [7.684, 7.94, 6.844], [4.14, 8.833, 3.227], [7.172, 8.94, 1.469], [5.392, 8.032, 8.049], [4.057, 0.766, 4.497], [8.764, 2.533, 4.585], [7.243, 5.463, 3.626], [0.271, 8.87, 2.59], [8.426, 1.919, 9.015], [3.948, 10.154, 9.135], [6.016, 7.305, 10.299], [1.84, 2.322, 5.558], [2.074, 0.105, 3.154], [4.381, 3.447, 1.594], [3.997, 5.693, 3.836], [10.259, 10.249, 8.689], [6.175, 7.973, 4.001], [0.913, 5.298, 6.519], [3.906, 0.737, 7.143], [7.095, 3.118, 2.796], [9.83, 9.744, 0.351], [2.033, 3.965, 10.685], [4.442, 3.14, 4.234], [8.795, 7.784, 3.741], [2.275, 8.005, 4.667], [6.371, 0.461, 9.797], [5.405, 4.553, 9.394], [4.289, 2.144, 9.852], [10.061, 2.928, 7.082], [8.813, 5.267, 5.737], [8.538, 6.165, 0.661], [7.735, 10.494, 3.779], [4.598, 9.319, 5.69], [1.657, 1.174, 8.423], [2.776, 1.083, 0.948], [4.237, 8.77, 0.792], [1.772, 9.309, 0.303], [8.444, 1.2, 0.779], [6.247, 0.79, 5.641], [0.307, 1.839, 0.016], [10.058, 0.753, 3.024], [9.988, 4.55, 9.477], [10.349, 7.126, 8.338], [9.755, 0.239, 6.065], [10.347, 8.427, 5.89], [9.616, 3.659, 1.781], [7.725, 10.591, 7.662], [0.124, 4.995, 3.746], [3.402, 6.005, 9.27], [2.012, 3.252, 2.902], [5.5, 5.763, 1.43], [2.568, 6.158, 1.376]]}}, "run_times": ["melt and quench on the learned potential PET-MAD-S 1.6 (with VASP's single points, to correct its pressure), 6 runs (98 to 103 atoms): 6,688 to 10,216 s each on 4 vCPUs (AMD EPYC).", "r²SCAN+rVV10 relaxation in VASP, 6 runs (98 to 103 atoms): 1,171 to 6,440 s each on 16 vCPUs (AMD EPYC, Intel Xeon).", "r²SCAN response to a field in VASP, 4 runs (98 to 103 atoms): 3,020 to 4,258 s each on 16 vCPUs (AMD EPYC).", "r²SCAN+rVV10 force constants in VASP, 4 runs (98 to 103 atoms): 1,193 to 2,186 s each on 16 vCPUs (AMD EPYC, Intel Xeon).", "r²SCAN+rVV10 elastic constants in VASP, 6 runs (98 to 103 atoms): 1,827 to 3,793 s each on 16 vCPUs (AMD EPYC).", "HSE06 levels in VASP, 4 runs (98 to 103 atoms): 510 to 1,032 s each on 16 vCPUs (AMD EPYC).", "r²SCAN optical spectrum in VASP, 4 runs (98 to 103 atoms): 1,170 to 2,197 s each on 16 vCPUs (AMD EPYC, Intel Xeon)."]}